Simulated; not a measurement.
{"material": "amorphous Sc₀.₆Tb₀.₄O₁.₅ on Si", "family": "amorphous insulators on silicon, germanium and other cubic channels", "design": {"channel": "Si", "host": "Sc", "guest": "Tb", "share": 0.4, "nitrogen": 0}, "what": "one cell of amorphous Sc₀.₆Tb₀.₄O₁.₅", "formula": "Sc24Tb16O60", "method": "Quenched from the melt with the learned potential PET-MAD, which also gave the vibrations, and relaxed with its cell in r²SCAN (our DFT code). The gap with vibrations is from one snapshot, so its difference from the gap at rest is noisy. A gap is at Γ. It passes over one filled level for every 20 anions, and up to as many empty ones that are spread over fewer than ten atoms. The optical permittivity is from r²SCAN in VASP.", "check_against_measurements": {"summary": "This method failed its check, against internal photoemission from one group on 12 channels and photoemission from seven groups on silicon. Between channels, a change in the insulator's conduction edge over the channel's valence edge was 0.68 eV off (root mean square), where 0.5 was allowed and predicting no change gives 0.70. A change of insulator was 0.69 eV off for electrons, against 0.64, and 0.87 for holes, against 0.92. Without silica, both were about twice as far off as predicting no change. Against internal photoemission, the conduction edges of insulators other than silica lay 0.5 eV too low on silicon, on average, and 0.5 eV too high on germanium. Barriers for holes were 0.7 eV too high on average, and Al₂O₃'s and HfO₂'s on silicon 0.9 to 2.3 eV too high. Nine of the alloy channels weren't compared, SiGe among them. The channel's gap, which the barrier for electrons subtracts, is unchecked, as are the density, the permittivity and the bonds.", "properties": {}}, "known_limit": "Where our DFT code holds a lanthanide's 4f shell in the core, it uses pslibrary's PAW files with an added f projector. That projector was set by agreement with VASP, so a repeat in VASP isn't wholly independent.", "caveats": ["The learned potential treated Tb as Y. DFT has Tb with its 4f shell in the core, so the edges leave out any 4f levels.", "By our own rule, a cell is partly crystallised if its cations' strongest Bragg peak is over half a perfect crystal's. Glassy ones have 0.15 to 0.4 of it, and some lie between.", "The hybrid's gaps of these glasses can miss those of real films by about 2 eV either way. Silica's is 9.9 eV against a measured 8.9 (Afanas'ev and Stesmans, 2000)."], "quench_ps": 13.8, "partly_crystallised": false, "density_g_cm3": 5.393, "optical_permittivity_zz": 3.907, "gap_ev": {"r2scan": 4.076, "hse06": 5.106, "dielectric_dependent_pbe0": 5.9, "dielectric_dependent_pbe0_with_vibrations": 5.637}, "cations": {"Sc": {"anions_around": 5.75, "median_bond_angstrom": 2.106}, "Tb": {"anions_around": 6.438, "median_bond_angstrom": 2.319}}, "largest_force_left_ev_angstrom": 0.052, "structure_from_learned_potential": {"lattice_angstrom": [[11.247, 0.0, 0.0], [0.0, 11.247, 0.0], [0.0, 0.0, 11.247]], "sites_fractional": [["Tb", 0.5197, 0.4103, 0.0487], ["Tb", 0.2745, 0.5676, 0.824], ["O", 0.22, 0.9975, 0.3692], ["Sc", 0.3481, 0.9137, 0.1047], ["Sc", 0.1003, 0.9051, 0.2662], ["O", 0.8579, 0.2536, 0.2581], ["Tb", 0.0284, 0.3654, 0.8833], ["Sc", 0.8443, 0.4245, 0.1385], ["O", 0.1458, 0.5739, 0.2299], ["O", 0.1456, 0.4367, 0.7457], ["Tb", 0.4165, 0.6516, 0.585], ["O", 0.6968, 0.5083, 0.1019], ["Tb", 0.5645, 0.776, 0.8662], ["Sc", 0.3982, 0.9203, 0.6935], ["O", 0.5709, 0.9703, 0.4792], ["O", 0.7135, 0.8058, 0.1218], ["O", 0.9446, 0.9799, 0.3409], ["Tb", 0.2387, 0.4392, 0.1204], ["O", 0.8315, 0.1999, 0.5347], ["O", 0.1214, 0.2932, 0.055], ["Sc", 0.2839, 0.2169, 0.9614], ["Sc", 0.6096, 0.8028, 0.4367], ["Tb", 0.1167, 0.9841, 0.9205], ["O", 0.873, 0.2619, 0.033], ["O", 0.1445, 0.1788, 0.8461], ["O", 0.6617, 0.0673, 0.2565], ["O", 0.2164, 0.6417, 0.6366], ["O", 0.94, 0.6358, 0.7335], ["Sc", 0.2429, 0.1495, 0.6949], ["O", 0.9158, 0.5194, 0.0003], ["Tb", 0.579, 0.6675, 0.1445], ["O", 0.9374, 0.9971, 0.8343], ["Sc", 0.9196, 0.8053, 0.7961], ["O", 0.2296, 0.8065, 0.1757], ["Sc", 0.8395, 0.1287, 0.9071], ["Sc", 0.0439, 0.6606, 0.5999], ["Tb", 0.1808, 0.9081, 0.5509], ["Tb", 0.9208, 0.3511, 0.4248], ["O", 0.8192, 0.9528, 0.5739], ["Sc", 0.0087, 0.6201, 0.3439], ["O", 0.7155, 0.1337, 0.7871], ["O", 0.7844, 0.029, 0.0617], ["Tb", 0.3149, 0.6588, 0.2996], ["Sc", 0.7324, 0.1866, 0.1486], ["Sc", 0.2064, 0.1703, 0.4268], ["Sc", 0.0184, 0.192, 0.17], ["O", 0.0461, 0.7973, 0.9212], ["O", 0.9699, 0.7672, 0.2128], ["O", 0.367, 0.8306, 0.5162], ["O", 0.5655, 0.5984, 0.9477], ["O", 0.3986, 0.1878, 0.3713], ["O", 0.3448, 0.0543, 0.5745], ["O", 0.4445, 0.9878, 0.2292], ["O", 0.9094, 0.2538, 0.7759], ["O", 0.5257, 0.9572, 0.803], ["O", 0.7573, 0.8535, 0.3575], ["O", 0.4064, 0.7408, 0.7613], ["Sc", 0.467, 0.3537, 0.7774], ["Sc", 0.7485, 0.5644, 0.9189], ["O", 0.1003, 0.7764, 0.4184], ["O", 0.491, 0.8276, 0.0445], ["Tb", 0.4453, 0.3412, 0.4869], ["O", 0.3647, 0.2807, 0.1171], ["O", 0.6088, 0.6894, 0.5737], ["O", 0.2699, 0.2889, 0.5565], ["O", 0.5837, 0.308, 0.8997], ["Tb", 0.7712, 0.5939, 0.6307], ["Tb", 0.0456, 0.6655, 0.0597], ["O", 0.3507, 0.5171, 0.4438], ["O", 0.8929, 0.6725, 0.4875], ["O", 0.1643, 0.5439, 0.9778], ["O", 0.5652, 0.3013, 0.629], ["O", 0.0155, 0.8427, 0.6362], ["O", 0.3883, 0.1908, 0.8048], ["O", 0.2329, 0.9615, 0.7502], ["O", 0.7536, 0.7301, 0.8358], ["O", 0.9032, 0.4931, 0.285], ["O", 0.4047, 0.5491, 0.1629], ["Sc", 0.2093, 0.4593, 0.5805], ["Sc", 0.4102, 0.9975, 0.4149], ["O", 0.5533, 0.1037, 0.0394], ["O", 0.5991, 0.2975, 0.1924], ["O", 0.5025, 0.7291, 0.3161], ["O", 0.0489, 0.0199, 0.1226], ["Sc", 0.9083, 0.8488, 0.466], ["O", 0.2834, 0.0437, 0.0084], ["Sc", 0.6106, 0.9553, 0.1201], ["Sc", 0.7469, 0.308, 0.68], ["Tb", 0.7394, 0.0593, 0.4338], ["Sc", 0.8479, 0.8981, 0.1967], ["O", 0.3546, 0.4085, 0.9215], ["O", 0.0628, 0.502, 0.4855], ["O", 0.1077, 0.1022, 0.5706], ["O", 0.7901, 0.4266, 0.5467], ["Sc", 0.557, 0.1239, 0.8629], ["O", 0.0931, 0.2518, 0.3244], ["O", 0.3892, 0.4795, 0.6775], ["Tb", 0.9335, 0.0865, 0.6564], ["Sc", 0.4724, 0.1725, 0.2033], ["O", 0.7379, 0.4661, 0.7781]]}, "structure_after_r2scan": {"lattice_angstrom": [[11.546, -0.027, 0.387], [-0.027, 11.119, 0.186], [0.387, 0.186, 11.005]], "sites_fractional": [["Tb", 0.5317, 0.4173, 0.0224], ["Tb", 0.2794, 0.5804, 0.8018], ["O", 0.2311, 0.9939, 0.3587], ["Sc", 0.3612, 0.912, 0.0753], ["Sc", 0.1153, 0.8993, 0.2591], ["O", 0.8587, 0.2617, 0.2693], ["Tb", 0.0238, 0.3645, 0.8855], ["Sc", 0.834, 0.4249, 0.1456], ["O", 0.1459, 0.5674, 0.2198], ["O", 0.1198, 0.4697, 0.7345], ["Tb", 0.4218, 0.6534, 0.5443], ["O", 0.7001, 0.5205, 0.0944], ["Tb", 0.5702, 0.7783, 0.8469], ["Sc", 0.4067, 0.9179, 0.6616], ["O", 0.546, 0.9409, 0.5022], ["O", 0.693, 0.8089, 0.2208], ["O", 0.9814, 0.9534, 0.3712], ["Tb", 0.2497, 0.444, 0.1037], ["O", 0.8288, 0.185, 0.5525], ["O", 0.127, 0.2951, 0.0483], ["Sc", 0.2771, 0.2177, 0.951], ["Sc", 0.6212, 0.8065, 0.4063], ["Tb", 0.1116, 0.9811, 0.9264], ["O", 0.8718, 0.2548, 0.0435], ["O", 0.1357, 0.1803, 0.8339], ["O", 0.6122, 0.0742, 0.2826], ["O", 0.216, 0.6493, 0.6162], ["O", 0.896, 0.6365, 0.7547], ["Sc", 0.2456, 0.1369, 0.6858], ["O", 0.9186, 0.5106, 0.9963], ["Tb", 0.5741, 0.6667, 0.1416], ["O", 0.9281, 0.0131, 0.8653], ["Sc", 0.9045, 0.8252, 0.8046], ["O", 0.2366, 0.8079, 0.1428], ["Sc", 0.8092, 0.1297, 0.9324], ["Sc", 0.0358, 0.6312, 0.6349], ["Tb", 0.1786, 0.8883, 0.5423], ["Tb", 0.9255, 0.3427, 0.4273], ["O", 0.8283, 0.9357, 0.6596], ["Sc", 0.0159, 0.6225, 0.3478], ["O", 0.7139, 0.128, 0.7741], ["O", 0.7976, 0.0201, 0.1249], ["Tb", 0.2977, 0.6648, 0.288], ["Sc", 0.7326, 0.1788, 0.196], ["Sc", 0.2046, 0.1641, 0.4171], ["Sc", 0.017, 0.1949, 0.1682], ["O", 0.0347, 0.7995, 0.9195], ["O", 0.9721, 0.7678, 0.218], ["O", 0.3558, 0.8345, 0.5038], ["O", 0.572, 0.6035, 0.9375], ["O", 0.3856, 0.1958, 0.3488], ["O", 0.3546, 0.0667, 0.5545], ["O", 0.4391, 0.9917, 0.2007], ["O", 0.8903, 0.2672, 0.7906], ["O", 0.5424, 0.9665, 0.7567], ["O", 0.7664, 0.9012, 0.424], ["O", 0.416, 0.737, 0.7388], ["Sc", 0.4593, 0.3516, 0.7575], ["Sc", 0.7682, 0.5791, 0.9071], ["O", 0.1412, 0.7549, 0.3884], ["O", 0.5201, 0.8364, 0.0328], ["Tb", 0.4363, 0.3334, 0.4745], ["O", 0.3782, 0.2754, 0.0867], ["O", 0.6137, 0.6836, 0.5438], ["O", 0.2593, 0.2874, 0.5499], ["O", 0.5825, 0.3032, 0.866], ["Tb", 0.7636, 0.5896, 0.6096], ["Tb", 0.0376, 0.6575, 0.058], ["O", 0.3408, 0.5089, 0.4237], ["O", 0.9103, 0.6798, 0.4979], ["O", 0.1719, 0.5559, 0.9677], ["O", 0.5635, 0.2822, 0.6116], ["O", 0.0235, 0.8188, 0.6478], ["O", 0.3836, 0.1902, 0.7949], ["O", 0.2411, 0.9545, 0.7395], ["O", 0.7538, 0.7633, 0.8909], ["O", 0.9081, 0.4985, 0.28], ["O", 0.41, 0.549, 0.1457], ["Sc", 0.2086, 0.4625, 0.5615], ["Sc", 0.4147, 0.9973, 0.397], ["O", 0.6197, 0.0988, 0.016], ["O", 0.6073, 0.3017, 0.175], ["O", 0.4855, 0.7174, 0.3268], ["O", 0.0613, 0.0271, 0.1258], ["Sc", 0.9079, 0.8593, 0.5116], ["O", 0.2912, 0.0415, 0.9852], ["Sc", 0.6204, 0.9559, 0.1381], ["Sc", 0.7336, 0.3122, 0.6955], ["Tb", 0.6872, 0.0415, 0.5854], ["Sc", 0.8539, 0.8984, 0.2498], ["O", 0.3569, 0.4177, 0.9021], ["O", 0.0558, 0.4955, 0.4901], ["O", 0.1115, 0.0921, 0.5714], ["O", 0.787, 0.4181, 0.5447], ["Sc", 0.5532, 0.1215, 0.8533], ["O", 0.0886, 0.2456, 0.3218], ["O", 0.3854, 0.4746, 0.6501], ["Tb", 0.9453, 0.1098, 0.6809], ["Sc", 0.4768, 0.1776, 0.1913], ["O", 0.7176, 0.4789, 0.7742]]}, "run_times": ["r²SCAN and HSE06 on the channel's crystal in our DFT code (8 atoms): 26 s on 16 vCPUs (Intel Xeon).", "melt, quench and vibrations of the glass with PET-MAD, 6 runs (100 atoms): 1,749 to 2,711 s each on 4 vCPUs (AMD EPYC).", "r²SCAN relaxation of the glass in our DFT code, 6 runs (100 atoms): 180 to 730 s each on 16 vCPUs (AMD EPYC, Intel Xeon).", "levels of the glass in our DFT code, once with HSE06 and twice with dielectric-dependent PBE0, 6 runs (100 atoms): 211 to 545 s each on 16 vCPUs (AMD EPYC, Intel Xeon).", "melt and quench of the insulator on the channel with PET-MAD, 10 runs (219 atoms): 532 to 1,207 s each on 16 vCPUs (AMD EPYC, Intel Xeon).", "r²SCAN relaxation of the stack in our DFT code, 10 runs (219 atoms): 108 to 505 s each on 16 vCPUs (AMD EPYC, Intel Xeon)."]}